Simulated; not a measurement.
{"formula": "Pd8SbAs2", "space_group": "C2/m", "property": "Bader charges", "method": {"name": "r²SCAN, with Bader's analysis of the density", "program": "our DFT code", "known_error": "In our tests on over 100 crystals, our DFT code's and VASP's mean charges of an element differed by 0.01 e in the median, and by about 0.3 e at most, in perchlorates, where our DFT code's match a calculation with all the electrons."}, "notes": ["A Bader charge is not an oxidation state: in a salt it's usually smaller, and in an alloy it also counts how the atoms share the space.", "Our own script averages the atoms' charges, and gives any maximum of the density on a bond between two like atoms of a non-metal or metalloid to those atoms.", "Electrons between the atoms, as in an electride, count as an atom's unless the density has a maximum there.", "The values leave out spin–orbit coupling."], "structure": {"cell": {"a": 7.482, "b": 11.085, "c": 4.475, "beta": 106.46}, "sites": [["Pd", "4g", 0, 0.239, 0], ["Pd", "4i", 0.3738, 0, 0.1677], ["Pd", "8j", 0.1959, 0.128, 0.5954], ["Sb", "2a", 0, 0, 0], ["As", "4h", 0, 0.3236, 0.5]], "relaxed_in": "r²SCAN", "starting_structure": "a calculated one from the Alexandria database"}, "values": {"mean_charges_e": {"Pd": -0.11, "Sb": 0.52, "As": 0.19}, "mean_basin_volumes_Å3": {"Pd": 16.5, "Sb": 18.3, "As": 13.8}}, "ground_state": {"method": "r²SCAN", "program": "our DFT code", "energy_above_hull_meV_per_atom": 27, "magnetic_order": "none"}, "notes_on_the_results": {"notes": ["The remaining notes are on the crystal's structure and ground state.", "Another structure of this formula, one from Alexandria in space group C2/m too but with its atoms arranged differently, lies 16 meV per atom below the crystal."]}, "run_times": {"this_property": ["Our DFT code, r²SCAN single point with Bader charges (11 atoms, 540 k-points): 37 s on 16 vCPUs (Intel Xeon)."]}}